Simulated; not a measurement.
{"formula": "Ti4NiZn5", "space_group": "P4/mmm", "property": "Bader charges", "method": {"name": "r²SCAN, with Bader's analysis of the density", "program": "our DFT code", "known_error": "In our tests on over 100 crystals, our DFT code's and VASP's mean charges of an element differed by 0.01 e in the median, and by about 0.3 e at most, in perchlorates, where our DFT code's match a calculation with all the electrons."}, "notes": ["Sites are numbered by element in the order of the structure's list, and are given only where an element's atoms differ by 0.05 e or more.", "A Bader charge is not an oxidation state: in a salt it's usually smaller, and in an alloy it also counts how the atoms share the space.", "Our own script averages the atoms' charges, and gives any maximum of the density on a bond between two like atoms of a non-metal or metalloid to those atoms.", "Electrons between the atoms, as in an electride, count as an atom's unless the density has a maximum there.", "The remaining notes are on the crystal's structure and ground state.", "r²SCAN can give a metal moments that are too large, or that the real one lacks, and can choose the wrong order."], "caution": "The crystal's structure or ground state is in some doubt; see the notes after the results.", "values": {"mean_charges_e": {"Ti": 1.02, "Ni": -0.29, "Zn": -0.76}, "charges_of_unlike_sites_e": {"Zn1": -1.02, "Zn2": -0.37, "Zn3": -1.01}, "mean_basin_volumes_Å3": {"Ti": 12.2, "Ni": 12.5, "Zn": 17.0}}, "structure": {"cell": {"a": 2.833, "c": 18.203}, "sites": [["Ti", "2g", 0, 0, 0.1835], ["Ti", "2g", 0, 0, 0.3946], ["Ni", "1a", 0, 0, 0], ["Zn", "1d", 0.5, 0.5, 0.5], ["Zn", "2h", 0.5, 0.5, 0.0789], ["Zn", "2h", 0.5, 0.5, 0.2891]], "relaxed_in": "r²SCAN", "starting_structure": "a calculated one from the Alexandria database"}, "ground_state": {"method": "r²SCAN", "program": "our DFT code", "energy_above_hull_meV_per_atom": 64, "magnetic_order": "ferrimagnetic", "kind_of_order_is_decided_in_this_method": false}, "notes_on_the_results": {"notes": ["The remaining notes are on the crystal's structure and ground state.", "The crystal's relaxation moved far from the starting structure.", "The magnetic order is undecided, since the lowest states are too close to rank with confidence. Its opposed Ti moments are equal, as in an antiferromagnet, and it counts as ferrimagnetic only because no symmetry relates their sites."]}, "run_times": {"this_property": ["Our DFT code, r²SCAN single point with Bader charges (10 atoms, 576 k-points, spin-polarised): 94 s on 4 vCPUs (AMD EPYC)."]}}